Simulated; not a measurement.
{"formula": "Sr4Pd2In3", "space_group": "C2/m", "property": "relaxed structure and formation energy", "method": {"name": "r²SCAN", "program": "dft", "known_error": "On alloys and other crystals with few anions or none in our tests, it missed measured formation enthalpies by 0.05 eV per atom and volumes by 1.5% on average. Its competing phases and elements may have used any of our builds. Put on one zero, their energies agreed within 0.13 meV per atom in nine of ten, but about one magnetic run in fifty ended in another state."}, "notes": ["A learned potential took the relaxation's first steps, and DFT finished it. No distortion of lower symmetry was looked for, except any that an order of spins or orbitals brings, so the crystal may be unstable against one.", "The hull is built from a list of measured and predicted phases of these elements, in the same method. Most of those were relaxed by a learned potential and then loosely by DFT, which in a few left the potential's cell as it was.", "In our tests the cohesive energies of 22 transition metals missed by 0.4 eV per atom on average, and a compound carries its elements' errors in proportion.", "The states at the Fermi level are averaged over about 0.1 eV.", "A label such as Sr1 counts that element's sites, in the structure's order.", "The formation energy is relative to fcc Sr (ferromagnetic in r²SCAN, unlike the real metal; the moments lower that metal by about 8 meV per Sr atom), fcc Pd (ferromagnetic in r²SCAN, unlike the real metal; the moments lower that metal by about 10 meV per Pd atom) and tetragonal In.", "Our list of phases has no other structure of this formula, so none was compared."], "structure": {"cell": {"a": 17.103, "b": 4.326, "c": 8.018, "beta": 111.53}, "sites": [["Sr", "4i", 0.2265, 0, 0.1754], ["Sr", "4i", 0.4225, 0, 0.6296], ["Pd", "4i", 0.4067, 0, 0.0575], ["In", "2a", 0, 0, 0], ["In", "4i", 0.0977, 0, 0.7227]], "relaxed_in": "r²SCAN", "before_relaxation": {"source": "a calculated one from the Alexandria database", "space_group": "C2/m", "cell": {"a": 17.027, "b": 4.405, "c": 7.949, "beta": 110.67}, "sites": [["Sr", "4i", 0.2272, 0, 0.1763], ["Sr", "4i", 0.4224, 0, 0.6339], ["Pd", "4i", 0.405, 0, 0.0564], ["In", "2a", 0, 0, 0], ["In", "4i", 0.0983, 0, 0.7177]]}}, "values": {"formation_energy_eV_per_atom": -0.566, "energy_above_hull_meV_per_atom": 79, "cohesive_energy_eV_per_atom": 3.07, "band_gap_eV": 0.0, "states_at_fermi_level_per_eV_per_atom": 0.45, "unenhanced_sommerfeld_coefficient_mJ_per_K2_per_mol_of_atoms": 1.05, "density_g_per_cm3": 5.46, "volume_Å3_per_atom": 30.66, "magnetic_order": "none", "dimensions_of_bonding": 3, "is_polar": false, "nearest_neighbours_Å": {"Pd–In": 2.81, "Sr–Pd": 3.07}, "neighbours": {"Sr1": "3 Pd (2 at 3.20 and 1 at 3.54 Å), 4 In (1 at 3.49, 2 at 3.55 and 1 at 3.60 Å) and 5 Sr (2 at 3.86, 1 at 3.94 and 2 at 4.07 Å)", "Sr2": "2 Pd at 3.07 and 3.54 Å, 6 In (2 at 3.47, 2 at 3.52 and 2 at 3.55 Å) and 4 Sr (1 at 3.92, 1 at 3.94 and 2 at 4.07 Å)", "Pd": "4 In (2 at 2.81 and 2 at 2.83 Å) and 5 Sr (1 at 3.07, 2 at 3.20 and 2 at 3.54 Å)", "In1": "4 Pd at 2.83 Å, 2 In at 3.23 Å and 6 Sr (4 at 3.52 and 2 at 3.60 Å)", "In2": "2 Pd at 2.81 Å (101° apart), 1 In at 3.23 Å and 7 Sr (2 at 3.47, 1 at 3.49 and 4 at 3.55 Å)"}, "shortest_distances_of_other_pairs_Å": {"Pd–Pd": 3.63}, "lowest_mixture_of_other_formulas": [{"formula": "Sr2Pd2In", "space_group": "C2/c", "share_of_atoms": 0.556, "formation_energy_eV_per_atom": -0.71, "structure_is_from": "the Materials Project"}, {"formula": "SrIn", "space_group": "Fdd2", "share_of_atoms": 0.444, "formation_energy_eV_per_atom": -0.564, "structure_is_from": "the Materials Project"}], "energy_above_that_mixture_meV_per_atom": 79}, "notes_on_the_results": {"notes": ["No moments survive from a start with parallel spins. The first, coarse run had moments, which died in the relaxation."]}, "run_times": {"relaxation_and_ground_state": ["The learned potential PET-MAD, first guess at the structure, which DFT may not use (9 atoms): 15 s on 4 vCPUs (AMD EPYC).", "r²SCAN single point, 2 runs (9 atoms): 13 s (135 k-points, light settings) and 16 s (36 k-points, spin-polarised) on 4 vCPUs (AMD EPYC).", "r²SCAN single point, 2 runs (9 atoms): 11 s (405 k-points) and 15 s (135 k-points, spin-polarised, light settings) on 16 vCPUs (AMD EPYC).", "r²SCAN relaxation, 2 runs (9 atoms): 27 s (405 k-points, 6 steps) and 39 s (160 k-points, spin-polarised, 8 steps) on 16 vCPUs (AMD EPYC).", "r²SCAN single point with band energies (9 atoms, 160 k-points, bands at 214 k-points): 24 s on 16 vCPUs (AMD EPYC).", "Together these used 34 vCPU-minutes."]}}